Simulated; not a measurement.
{"formula": "Zr3Co2Pd", "space_group": "P4/mmm", "property": "relaxed structure and formation energy", "method": {"name": "r²SCAN", "program": "dft", "known_error": "On magnetic metals in our tests, it missed measured formation enthalpies by 0.08 eV per atom and volumes by 2% on average. Its competing phases and elements may have used any of our builds. Put on one zero, their energies agreed within 0.13 meV per atom in nine of ten, but about one magnetic run in fifty ended in another state."}, "notes": ["A learned potential took the relaxation's first steps, and DFT finished it. No distortion of lower symmetry was looked for, except any that an order of spins or orbitals brings, so the crystal may be unstable against one.", "The hull is built from a list of measured and predicted phases of these elements, in the same method. Most of those were relaxed by a learned potential and then loosely by DFT, which in a few left the potential's cell as it was.", "In our tests the cohesive energies of 22 transition metals missed by 0.4 eV per atom on average, and a compound carries its elements' errors in proportion.", "The states at the Fermi level are averaged over about 0.1 eV.", "A label such as Zr1 counts that element's sites, in the structure's order.", "The formation energy is relative to ω-Zr (lower in r²SCAN than its usual form), ferromagnetic fcc Co (lower in r²SCAN than its usual form) and fcc Pd (ferromagnetic in r²SCAN, unlike the real metal; the moments lower that metal by about 10 meV per Pd atom).", "Our list of phases has no other structure of this formula, so none was compared.", "r²SCAN puts the magnetic metals Cr, Fe and Co too low in energy beside many of their compounds, so one that has been made can seem unstable, most of all where that element is among its competing phases. In our tests, the formation energies of CoSb, Co₂P, Zr₂Co, HfCo₂, FeGe, FeSi and Cr₃Si lay about 0.1 to 0.2 eV per atom above measured ones, but those of Pt's alloys with Cr or Fe (CrPt₃, FePt, FePt₃ and Fe₃Pt) lay about as far below.", "r²SCAN can give a metal moments that are too large, or that the real one lacks, and can choose the wrong order."], "values": {"formation_energy_eV_per_atom": -0.406, "energy_above_hull_meV_per_atom": 32, "cohesive_energy_eV_per_atom": 5.51, "band_gap_eV": 0.0, "states_at_fermi_level_per_eV_per_atom": 0.68, "unenhanced_sommerfeld_coefficient_mJ_per_K2_per_mol_of_atoms": 1.6, "density_g_per_cm3": 8.01, "volume_Å3_per_atom": 17.2, "magnetic_order": "antiferromagnetic", "kind_of_order_is_decided_in_this_method": true, "net_moment_μB_per_formula_unit": 0.0, "dimensions_of_bonding": 3, "is_polar": false, "nearest_neighbours_Å": {"Zr–Co": 2.78, "Zr–Pd": 2.89}, "neighbours": {"Zr1": "8 Co at 2.78 Å and 6 Zr (4 at 3.21 and 2 at 3.22 Å)", "Zr2": "4 Co at 2.78 Å, 4 Pd at 2.89 Å and 6 Zr (4 at 3.21, 1 at 3.22 and 1 at 3.59 Å)", "Co": "8 Zr at 2.78 Å and 5 Co (4 at 3.21 and 1 at 3.22 Å)", "Pd": "8 Zr at 2.89 Å and 4 Pd at 3.21 Å"}, "shortest_distances_of_other_pairs_Å": {"Co–Pd": 3.41}, "lowest_mixture_of_other_formulas": [{"formula": "ZrCo", "space_group": "Pm-3m", "share_of_atoms": 0.667, "formation_energy_eV_per_atom": -0.318, "structure_is_from": "the Materials Project"}, {"formula": "ZrPd", "space_group": "Cmcm", "share_of_atoms": 0.333, "formation_energy_eV_per_atom": -0.68, "structure_is_from": "the Materials Project"}], "energy_above_that_mixture_meV_per_atom": 32}, "structure": {"cell": {"a": 3.208, "c": 10.03}, "sites": [["Zr", "1a", 0, 0, 0], ["Zr", "2g", 0, 0, 0.321], ["Co", "2h", 0.5, 0.5, 0.1604], ["Pd", "1d", 0.5, 0.5, 0.5]], "relaxed_in": "r²SCAN", "before_relaxation": {"source": "a calculated one from the Alexandria database", "space_group": "P4/mmm", "cell": {"a": 3.168, "c": 10.155}, "sites": [["Zr", "1a", 0, 0, 0], ["Zr", "2g", 0, 0, 0.3144], ["Co", "2h", 0.5, 0.5, 0.1557], ["Pd", "1d", 0.5, 0.5, 0.5]]}}, "run_times": {"relaxation_and_ground_state": ["The learned potential PET-OMat, first guess at the structure, which DFT may not use (6 atoms): 9 s on 4 vCPUs (AMD EPYC).", "r²SCAN single point, 15 runs: from 8 s (6 atoms, 100 k-points, spin-polarised) to 45 s (6 atoms, 864 k-points, spin-polarised) on 4 vCPUs, summing to 5.2 min.", "r²SCAN single point, 4 runs (12 atoms, spin-polarised, light settings): from 10 s (216 k-points) to 16 s (256 k-points) on 16 vCPUs (AMD EPYC), summing to 51 s.", "r²SCAN relaxation, 2 runs (6 atoms, spin-polarised): 11 s (392 k-points, 6 steps) and 15 s (384 k-points, 5 steps) on 16 vCPUs (AMD EPYC).", "r²SCAN single point with band energies (6 atoms, 864 k-points, bands at 207 k-points, spin-polarised): 19 s on 16 vCPUs (AMD EPYC).", "Together these used 47 vCPU-minutes."]}}